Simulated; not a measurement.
{"formula": "La8Bi5Te", "space_group": "I-4", "property": "magnetic moments under pressure", "method": {"name": "r²SCAN+rVV10, from cells of slightly less and more volume with the shape and atoms relaxed, at 0 K", "program": "dft", "known_error": "In our tests of r²SCAN on three strongly magnetic metals, the net moment's fall with pressure was within 12% of the measured one in two of them, but three times too small in YFe₂, and in 29 crystals whose d ln m/d ln V was 1 or more, another meta-GGA found no magnetic order in half, and typically differed by a factor of two in the rest."}, "notes": ["The values leave out spin–orbit coupling."], "caution": "Some of these results are doubtful; see the notes after them.", "structure": {"cell": {"a": 9.791, "c": 9.824}, "sites": [["La", "8g", 0.0703, 0.321, 0.9458], ["La", "8g", 0.073, 0.1828, 0.3022], ["Bi", "2a", 0, 0, 0], ["Bi", "8g", 0.1231, 0.2478, 0.6251], ["Te", "2c", 0, 0.5, 0.25]], "relaxed_in": "r²SCAN+rVV10", "starting_structure": "a calculated one from the Alexandria database"}, "values": {"log_moment_slope_with_log_volume": null, "hydrostatic_bulk_modulus_GPa": 49.0}, "ground_state": {"method": "r²SCAN+rVV10", "program": "dft", "energy_above_hull_meV_per_atom": 44, "magnetic_order": "ferromagnetic", "kind_of_order_is_decided_in_this_method": false}, "notes_on_the_results": {"notes": ["With 2% less and more volume (steps of 0.02 in ln V), and the shape and atoms relaxed, in the same magnetic order, the pressure changes by +0.95 and −1.01 GPa, which is a bulk modulus of 49.0 GPa. Each 1% of volume changes a by 0.35% and c by 0.31%.", "The integral of the spin density's size, which is 0.28 μB per atom, changes by −45.74% when squeezed and by +11.32% when stretched. Those make no single slope, as where the spin state changes. The squeezed side alone gives a d ln m/d ln V of 22.87 and the stretched side 5.66, and neither counts as a result.", "The remaining notes are on the crystal's structure and ground state.", "The magnetic order is undecided, since the lowest states are too close to rank with confidence. DFT often gives a metal weak moments that the real one lacks, so this one's may not be real."]}, "run_times": {"this_property": ["r²SCAN+rVV10 relaxation in a fixed cell, 7 runs (14 atoms, 192 k-points, spin-polarised): from 80 s (1 step) to 6.4 min (6 steps) on 16 vCPUs, summing to 22 min."]}}